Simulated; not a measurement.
{"formula": "La3BeInS7", "space_group": "P6_3", "property": "orbital make-up of the electronic states", "method": {"name": "r²SCAN, with Löwdin's projections of the states", "program": "our DFT code", "known_error": "In our tests on 61 crystals, our DFT code and VASP agreed within 0.05 eV on a centre and 1 point on a share nine times in ten, but another choice of orbitals often changes a share by 10 to 60% of itself, and typically moves a centre by 0.1 eV, or by 0.3 for an early metal's d and 0.7 for a metal's p."}, "notes": ["Our DFT code projects the states on free atoms' orbitals, made orthogonal by Löwdin's method, and our own script averages over energy, so counts and shares are approximate.", "A shell's centre is the mean energy of the middle 80% of its filled states, over all its element's atoms, and its marks are the means around their 10% and 90% points. Its count includes its share of the bonds, so a formally empty shell has one too.", "Energies are from the valence-band top, and states are counted down to −12 eV, or −17 for La 5d, In 5s, In 5p and S 3p. A shell may have gaps between its marks, so its centre is a mean and needn't be a level. Weight in a distant band can pull a mark far out, and the centre too.", "The shares of the highest filled and the lowest empty state are means over any states that are degenerate with them. Those within 0.3 eV can differ, since a flatter band nearby can outweigh that state.", "The rest of the states lies in shells that aren't named, such as most elements' outer s, or in no orbital, as between the atoms. Most metals' empty p shells aren't projected on, so their neighbours' counts and shares take in part of that weight.", "The d shell of La is wide enough to take in part of the neighbours' states, so its weight in the filled states can be too high.", "The f shell of La is empty in the free atom, so its count is mixed in from other states, and its weight in the filled states depends much on the projection.", "r²SCAN puts the empty f levels of La too low, so their share of the lowest empty states can be too high.", "These states are calculated without spin–orbit coupling, which would split In 5p.", "The remaining notes are on the crystal's structure and ground state.", "The gap in r²SCAN is typically 20 to 30% too narrow, by our tests."], "values": {"filled_shells": {"La 5d": {"electrons_per_atom": 1.7, "centre_eV": null, "lower_mark_eV": null, "upper_mark_eV": -0.8}, "La 4f": {"electrons_per_atom": 0.2, "centre_eV": -1.24, "lower_mark_eV": -4.4, "upper_mark_eV": -0.3}, "In 5s": {"electrons_per_atom": 0.9, "centre_eV": -6.67, "lower_mark_eV": -13.1, "upper_mark_eV": -4.4}, "In 5p": {"electrons_per_atom": 1.6, "centre_eV": null, "lower_mark_eV": null, "upper_mark_eV": -2.3}, "S 3p": {"electrons_per_atom": 4.7, "centre_eV": -1.83, "lower_mark_eV": -3.9, "upper_mark_eV": -0.5}}, "shares_within_0.3_eV_of_the_valence_band_top_percent": {"S 3p": 88, "La 5d": 4, "La 4f": 4, "the rest": 4}, "shares_within_0.3_eV_of_the_conduction_band_bottom_percent": {"In 5s": 45, "S 3p": 25, "La 5d": 17, "La 4f": 4, "In 5p": 1, "the rest": 9}, "shares_of_the_highest_filled_state_percent": {"S 3p": 90, "La 4f": 4, "La 5d": 2, "the rest": 3}, "shares_of_the_lowest_empty_state_percent": {"In 5s": 49, "S 3p": 26, "La 5d": 16, "La 4f": 2, "the rest": 7}}, "structure": {"cell": {"a": 10.202, "c": 6.213}, "sites": [["La", "6c", 0.1416, 0.3947, 0], ["Be", "2b", "1/3", "2/3", 0.4124], ["In", "2a", 0, 0, 0.2943], ["S", "2b", "1/3", "2/3", 0.759], ["S", "6c", 0.0871, 0.2364, 0.5525], ["S", "6c", 0.1133, 0.5916, 0.282]], "relaxed_in": "r²SCAN", "starting_structure": "a calculated one from the Materials Project"}, "ground_state": {"method": "r²SCAN", "program": "our DFT code", "energy_above_hull_meV_per_atom": 76, "magnetic_order": "none"}, "notes_on_the_results": {"notes": ["Part of La 5d lies far down, among the s bands, which pull its lower mark down to −11.3 eV, and can pull its centre too, which comes out at −3.08 eV, so neither is given as a value.", "Part of In 5p lies far down, among the s bands, which pull its lower mark down to −13.6 eV, and can pull its centre too, which comes out at −6.89 eV, so neither is given as a value."]}, "run_times": {"this_property": ["Our DFT code, r²SCAN single point with density of states (24 atoms, 36 k-points, 441-point k-mesh for the density of states): 49 s on 16 vCPUs (AMD EPYC)."]}}